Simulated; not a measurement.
{"formula": "BaSrSi", "space_group": "Pnma", "property": "surface energy and band edges", "of": {"face": "(1 0 1)", "termination": "Ba, with Si at 0.09 Å beneath it as cut"}, "method": {"name": "r²SCAN on a slab, with HSE06 for the band edges that are marked so", "program": "dft", "known_error": "In our tests on ten faces, ionisation energies were on average 0.4 eV off in HSE06 and 0.8 in r²SCAN, and up to 1.1 and 1.7 too low (MgO), and seven faces' affinities 0.3 and 0.4 eV off on average, and up to 0.9 and 1.2; the surface energy is untested."}, "notes": ["The slab is bare and stoichiometric. A learned potential (PET-OMat) chose its cut and starting positions, from which r²SCAN relaxed it, with its middle held. A reconstruction may have been missed."], "caution": "The crystal's structure or ground state is in some doubt; see the notes after the results.", "values": {"surface_energy_J_per_m2": 0.6, "ionisation_energy_eV": 2.23, "electron_affinity_eV": 2.07, "ionisation_energy_hse06_eV": 2.35, "electron_affinity_hse06_eV": 2.01, "gap_at_face_eV": 0.16, "tensile_surface_stress_averaged_over_directions_N_per_m": 0.2, "outer_atoms_move_out_from_slab_middle_A": {"Ba": 0.21}}, "structure": {"cell": {"a": 8.598, "b": 5.25, "c": 9.614}, "sites": [["Ba", "4c", 0.0259, 0.25, 0.1754], ["Sr", "4c", 0.1447, 0.25, 0.579], ["Si", "4c", 0.2671, 0.25, 0.8971]], "relaxed_in": "r²SCAN", "starting_structure": "a calculated one from the Alexandria database", "slab": {"atoms": 36, "thickness_A": 19.2, "surface_cell": {"a": 5.25, "b": 12.9, "gamma": 90.0}}}, "ground_state": {"method": "r²SCAN", "program": "dft", "energy_above_hull_meV_per_atom": 0, "magnetic_order": "none"}, "notes_on_the_results": {"notes": ["The cut breaks 8.9 Ba–Si (3.39 to 3.70 Å) and 3.0 Sr–Si (3.23 Å) bonds per nm², besides 8.9 Ba–Sr (3.97 to 4.09 Å) and 5.9 Ba–Ba (4.30 Å) contacts, for the two new faces together.", "The remaining notes are on the crystal's structure and ground state.", "Learned potentials relaxed some other structures of this formula and put them higher, and DFT didn't calculate them, so one may still be lower.", "In r²SCAN, a gap as narrow as this crystal's is often half the real one, or less."]}, "run_times": {"this_property": ["The learned potential PET-OMat, first guess at the structure, which DFT may not use (12 atoms): 9 s on 4 vCPUs (Intel Xeon).", "The learned potential PET-OMat, screening and relaxations of candidate slabs, 3 runs (at most 128 atoms): from 38 s (1 face) to 3.1 min (13 faces) on 16 vCPUs (Intel Xeon), summing to 4.5 min.", "r²SCAN relaxation in a fixed cell, 6 runs (cell with vacuum): from 11 s (24 atoms, 15 k-points, 5 steps) to 60 s (36 atoms, 10 k-points, 6 steps) on 16 vCPUs, summing to 3.0 min.", "r²SCAN single point, 6 runs (cell with vacuum): from 7 s (24 atoms, 18 k-points) to 63 s (36 atoms, 24 k-points) on 16 vCPUs, summing to 2.1 min.", "r²SCAN single point, 6 runs: from 15 s (12 atoms, 72 k-points) to 42 s (24 atoms, 8 k-points, cell with vacuum) on 4 vCPUs (Intel Xeon), summing to 2.9 min.", "r²SCAN single point with band energies, 3 runs (36 atoms, cell with vacuum): from 29 s to 1.7 min (both of those: 18 k-points, bands at 18 k-points) on 16 vCPUs, summing to 2.8 min.", "r²SCAN single point with band energies (12 atoms, 54 k-points, bands at 1 k-point): 14 s on 4 vCPUs (Intel Xeon).", "HSE06 single point with band energies (12 atoms, 54 k-points, bands at 1 k-point): 18 s on 32 vCPUs (Intel Xeon).", "HSE06 single point with band energies, 2 runs (12 atoms, 54 k-points, bands at 5 k-points): 26 to 34 s each on 32 vCPUs (AMD EPYC).", "HSE06 single point, 3 runs (24 atoms, 8 k-points, cell with vacuum): 41 to 87 s each on 16 vCPUs, summing to 2.9 min.", "Together these used 5.0 vCPU-hours.", "These runs were for 3 cuts of its faces together."]}}